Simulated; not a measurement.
{"formula": "Ni5O8", "space_group": "R-3m", "property": "lattice thermal conductivity", "of": {"temperature_K": 600}, "method": {"name": "the phonons' Boltzmann equation with three-phonon, four-phonon and isotope scattering but none by spins, and wave-like tunnelling between branches, on forces from r²SCAN+U", "program": "The DFT code, phono3py 4.13 and FourPhonon 1.3, with our own scripts for the force constants", "known_error": "In our test of r²SCAN near 300 K on 44 crystals that are bonded in three dimensions, it lay typically 13% above single crystals' measured values and 50% above polycrystals', and one in ten was off by a factor of 2. None of those was a metal or a magnet, or held hydrogen."}, "notes": ["The conductivity is a mean over directions, for the perfect lattice as it is at 0 K, whether or not that survives to this temperature.", "The force constants were fitted to the forces in 86 randomly displaced supercells, with Born charges found by perturbation theory with PBEsol+U, on the crystal as relaxed in that, with a U of 6.2 eV on Ni.", "The forces are those of the ferrimagnetic state that was calculated, at 0 K. Heat that the spins carry is left out, and so is their scattering of phonons. That scattering would lower the lattice's part, above all where the spins are disordered. In our test at 300 K, MnF₂, MnO and MnTe, and NiO and Fe₂O₃ with a U, came out at 0.7 to 1.4 times their measured conductivities, but Cr₂O₃ at 3.4 times.", "The strongest bonds set the cubic forces' share, which says little of a loosely held atom.", "The carriers' medians are weighted by the heat that each mode carries, and that of the free path needn't be the product of the other two. These medians follow whichever modes still carry the heat, so more scattering can raise them.", "The carriers' speed along a direction is only its part that way, and the figures that name no direction are of the mean.", "Branches are counted from the lowest at each wavevector.", "The phonons' mesh has 729 wavevectors, and a listed mode's share of the heat is that of all its equivalent wavevectors together. The modes nearest Γ also stand for the longer waves that the mesh misses, so their shares, and those of the lowest frequencies, depend on the mesh.", "Tunnelling between branches is in the conductivity, and is left out of the shares of the heat and of the medians.", "An element's sites are numbered in the order in which the structure lists them.", "The heat capacity and the diffusivity too are the vibrations' alone.", "Wavevectors q are in the reciprocal axes of the conventional cell.", "The remaining notes are on the crystal's structure and ground state.", "In our tests on oxides of divalent Mn or Ni, the gap in r²SCAN with a U was mostly too narrow, by up to 1.8 eV.", "r²SCAN+U can choose the wrong magnetic order, or give one to a crystal that really has none."], "structure": {"cell": {"a": 5.65, "c": 14.461}, "sites": [["Ni", "3a", 0, 0, 0], ["Ni", "3b", 0, 0, 0.5], ["Ni", "9d", 0.5, 0, 0.5], ["O", "6c", 0, 0, 0.2322], ["O", "18h", 0.1537, 0.8463, 0.0973]], "relaxed_in": "r²SCAN+U (U = 2.4 eV on Ni)", "starting_structure": "a calculated one, made by putting other elements into a structure from the Materials Project or the Crystallography Open Database and relaxing it with the learned potential PET-OMat"}, "values": {"conductivity_W_per_m_K": 13, "conductivity_by_axis_W_per_m_K": {"a": 17, "b": 17, "c": 5.4}, "isotopically_pure_conductivity_W_per_m_K": 14, "conductivity_in_100_nm_grains_W_per_m_K": 9.3, "conductivity_by_axis_within_one_100_nm_grain_W_per_m_K": {"a": 12, "b": 12, "c": 3.2}, "frequency_below_which_heat_is_carried_in_100_nm_grains_cm-1": {"50%": 130, "90%": 361}, "percent_of_heat_by_the_lowest_three_branches_in_100_nm_grains": 64, "lattice_thermal_diffusivity_mm2_per_s": 3.6, "isochoric_heat_capacity_MJ_per_m3_K": 3.66, "heat_carriers": {"median_free_path_nm": 30, "median_speed_km_per_s": 4.0, "median_lifetime_ps": 6.5, "percent_of_heat_capacity_that_carries_half_the_heat": 1.3}, "heat_carriers_along_the_best_direction": {"median_speed_km_per_s": 3.4, "median_lifetime_ps": 6.1, "percent_of_heat_capacity_that_carries_half_the_heat": 0.91}, "heat_carriers_along_the_worst_direction": {"median_speed_km_per_s": 2.5, "median_lifetime_ps": 15, "percent_of_heat_capacity_that_carries_half_the_heat": 0.23}, "frequency_below_which_heat_is_carried_cm-1": {"50%": 105, "90%": 324}, "percent_of_heat_by_frequency_cm-1": {"0 to 50": 16, "50 to 100": 31, "100 to 150": 23, "150 to 200": 9, "200 to 250": 7, "250 to 300": 3, "300 to 350": 3, "350 to 400": 3, "400 to 450": 1, "over 450": 5}, "percent_of_heat_by_branch": {"1": 17, "2": 30, "3": 28, "4": 3, "5": 2, "6": 1, "7 to 39": 20}, "modes_that_carry_the_most_heat": [{"branch": 3, "at": "q = (1/9, 0, 0)", "equivalent_wavevectors": 6, "frequency_cm-1": 59, "speed_km_per_s": 7.7, "lifetime_ps": 28, "percent_of_heat": 5.8}, {"branch": 2, "at": "q = (1/9, 0, 0)", "equivalent_wavevectors": 6, "frequency_cm-1": 35, "speed_km_per_s": 4.6, "lifetime_ps": 53, "percent_of_heat": 4.0}, {"branch": 3, "at": "q = (1/9, 0, 1/3)", "equivalent_wavevectors": 6, "frequency_cm-1": 67, "speed_km_per_s": 6.8, "lifetime_ps": 23, "percent_of_heat": 3.4}, {"branch": 2, "at": "q = (0, 1/9, 1/3)", "equivalent_wavevectors": 6, "frequency_cm-1": 42, "speed_km_per_s": 4.2, "lifetime_ps": 50, "percent_of_heat": 2.7}, {"branch": 3, "at": "q = (1/9, 1/9, 1/3)", "equivalent_wavevectors": 12, "frequency_cm-1": 106, "speed_km_per_s": 7.0, "lifetime_ps": 8.2, "percent_of_heat": 2.0}, {"branch": 1, "at": "q = (0, 1/9, 1/3)", "equivalent_wavevectors": 6, "frequency_cm-1": 41, "speed_km_per_s": 3.7, "lifetime_ps": 43, "percent_of_heat": 1.9}, {"branch": 3, "at": "q = (0, 1/9, 1/3)", "equivalent_wavevectors": 6, "frequency_cm-1": 68, "speed_km_per_s": 7.0, "lifetime_ps": 12, "percent_of_heat": 1.8}, {"branch": 1, "at": "q = (1/9, 0, 0)", "equivalent_wavevectors": 6, "frequency_cm-1": 24, "speed_km_per_s": 3.2, "lifetime_ps": 44, "percent_of_heat": 1.6}], "heat_capacity_weighted_anharmonic_linewidth_percent_of_frequency": 1.5, "cubic_forces_at_classical_thermal_displacements_percent_of_harmonic": 18, "four_phonon_percent_of_heat_carrying_phonons_scattering": 7, "tunnelling_percent_of_conductivity": 4}, "ground_state": {"method": "r²SCAN+U", "program": "dft", "energy_above_hull_meV_per_atom": 59, "magnetic_order": "ferrimagnetic"}, "notes_on_the_results": {"notes": ["The conductivity would be 8% higher without four-phonon scattering, and unchanged in the relaxation-time approximation.", "Our own correction for the longest sound waves, which phono3py's mesh samples poorly, gives 10% of the conductivity.", "The grains' walls are taken to scatter every phonon. The conductivity in grains includes 0.56 W/(m K) of tunnelling, which was calculated again with the walls' scattering added to the modes' widths. The values by axis within one grain include tunnelling.", "Tunnelling isn't calculated again for the mean values without four-phonon scattering and with one isotope of each element, but is held at 0.55 W/(m K).", "By the fitted force constants, the lowest optical mode at Γ is 181 cm⁻¹, moving the atoms mostly along c, with 94% of its kinetic energy on Ni (81% on Ni2 and 13% on Ni3); and the lowest mode of the waves that double the cell, at q = (0, 0, 3/2), is 67 cm⁻¹, moving the atoms mostly perpendicular to c, with 66% of its kinetic energy on Ni (52% on Ni3 and 14% on Ni2) and 34% on O (23% on O2 and 11% on O1). A mode can be low because its atoms are heavy, so these shares needn't show which atom is held most loosely.", "A separate calculation of its harmonic spectrum, by frozen waves, found no imaginary mode at its own wavevectors.", "The remaining notes are on the crystal's structure and ground state.", "Its opposed Ni moments are equal, as in an antiferromagnet, and it counts as ferrimagnetic only because no symmetry relates their sites."]}, "run_times": {"this_property": ["Drawing of randomly displaced supercells: 2 s on 4 vCPUs (Intel Xeon).", "r²SCAN+U single point, 21 runs (spin-polarised): from 28 s (39 atoms, 12 k-points) to 2.9 min (52 atoms, 12 k-points) on 4 vCPUs, summing to 26 min.", "r²SCAN+U single point, 67 runs (spin-polarised): from 12 s (39 atoms, 12 k-points) to 69 s (65 atoms, 9 k-points) on 16 vCPUs, summing to 42 min.", "r²SCAN+U single point, 4 runs (65 atoms, 12 k-points, spin-polarised): 4 to 6 s each on one H100 GPU, summing to 18 s.", "PBEsol+U single point, 2 runs (13 atoms, spin-polarised): 4 s (4×4×4 k-mesh) and 10 s (7×7×7 k-mesh) on 4 vCPUs (Intel Xeon 6975P-C).", "PBEsol+U relaxation (13 atoms, 5×5×5 k-mesh, spin-polarised, 5 steps): 16 s on 4 vCPUs (Intel Xeon Platinum 8488C).", "PBEsol+U single point with band energies, 2 runs (13 atoms, 7×7×7 k-mesh, spin-polarised): 13 s (bands at 24 k-points) and 16 s (bands at 63 k-points) on 4 vCPUs (Intel Xeon 6975P-C).", "PBEsol+U DFPT permittivity and Born charges with their ground state (13 atoms, 6×6×6 k-mesh, 6×6×6 k-mesh for the field's response in a reduced basis, spin-polarised): 1.7 min on 16 vCPUs (AMD EPYC).", "phono3py and FourPhonon, phonon Boltzmann transport with three-phonon scattering and randomly sampled four-phonon processes, after a fit of force constants to given forces (13 atoms, 729 three-phonon q-points): 4.0 min on 16 vCPUs (AMD EPYC).", "Together these used 15 vCPU-hours and 18 s of an H100."]}}